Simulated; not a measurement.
{"formula": "Ba2Cu2SbO6", "space_group": "C2/m", "property": "magnetocrystalline anisotropy and orbital moments", "method": {"name": "r²SCAN with spin–orbit coupling, by second variation with a local stand-in for r²SCAN's exchange–correlation kernel in the spins' response", "program": "dft", "known_error": "On 20 ferromagnetic metals in our tests, given their measured structures and orders, it had the measured easy direction for 15 and the anisotropy constant within a factor of two for 10, but another order can reverse its sign."}, "notes": ["These values belong to the calculated collinear order, which may well not be the real one, and another order would have others.", "The finest k-mesh has 2,304 points, with 97 empty bands and a smearing of 0.1 eV.", "An element's sites are numbered as they come in the structure.", "The remaining notes are on the crystal's structure and ground state.", "r²SCAN+U can choose the wrong magnetic order, or give one to a crystal that really has none.", "With a U, an order of the d orbitals can distort a crystal far more than it really does."], "caution": "The crystal's structure or ground state is in some doubt; see the notes after the results.", "structure": {"cell": {"a": 10.343, "b": 5.808, "c": 6.253, "beta": 120.5}, "sites": [["Ba", "4i", 0.222, 0, 0.6885], ["Cu", "4i", 0.4305, 0, 0.2552], ["Sb", "2a", 0, 0, 0], ["O", "4i", 0.2199, 0, 0.1296], ["O", "8j", 0.0393, 0.2325, 0.2637]], "relaxed_in": "r²SCAN+U (U = 3 eV on Cu)", "starting_structure": "a calculated one from the Alexandria database"}, "values": {"anisotropy_constant_MJ_per_m3": null}, "ground_state": {"method": "r²SCAN+U", "program": "dft", "energy_above_hull_meV_per_atom": 69, "magnetic_order": "ferromagnetic", "kind_of_order_is_decided_in_this_method": false}, "notes_on_the_results": {"notes": ["None of the figures below is given as a value, since it is an oxide or a halide that comes out as a metal, which is often false and then spoils the anisotropy.", "Spin–orbit coupling is added to the collinear state by second variation. In r²SCAN the spin moments within atomic spheres are Cu 0.33, O2 0.06, O1 0.05 μB. This calculation leaves out the U, so its moments and gap differ from the ground state's. The net spin moment gives μ₀M = 0.07 T.", "The easiest direction comes out as [1 0 0.21]. Spins along b cost 0.004 meV per magnetic atom more, and along [104], the hardest, 0.826. The barrier between the first two is K = 0.007 MJ/m³, to within about 0.001 from the k-points and their smearing.", "Orbital moments within atomic spheres, in second variation, with the spins along [1 0 0.21] and then along b, and positive where parallel to the atom's spin: Cu 0.022 and 0.021 μB.", "The remaining notes are on the crystal's structure and ground state.", "The crystal's relaxation moved far from the starting structure.", "The crystal's relaxation began in space group R-3m with 11 atoms in the primitive cell, and didn't keep that symmetry.", "The magnetic order is undecided, since the lowest states are too close to rank with confidence.", "The ground state's Fermi level lies about 0.3 eV above a gap of about 0.4 eV, with 1 electron between them for every 11 atoms, and about 0.4 eV below a gap of about 0.8 eV, with 1 hole between them for every 11 atoms.", "The crystal comes out as a metal with its U, which suits insulators: a U favours moments, and an order of charges or orbitals that would open a gap can be missed."]}, "run_times": {"this_property": ["r²SCAN single point with force-theorem magnetic anisotropy, 2 runs (11 atoms, 288 k-points, spin-polarised): 54 s and 2.6 min (2,304-point k-mesh for the non-self-consistent bands) on 16 vCPUs (AMD EPYC).", "pymatgen, Ewald sums of magnetic dipoles: 2 s on 4 vCPUs (Intel Xeon).", "Together these used 56 vCPU-minutes."]}}